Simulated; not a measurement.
{"formula": "NiSbAsO6", "space_group": "P-31c", "property": "altermagnetism and spin splitting", "method": {"name": "r²SCAN+U (U = 2.4 eV on Ni)", "program": "dft", "known_error": "Its classing of a given order agreed with a second analysis for all 137 antiferromagnets in our tests, and r²SCAN overstated the largest splitting by 40% in the one metal that we set against photoemission (Yang et al., arXiv:2405.12575)."}, "notes": ["In the calculated order, spins are opposed in all of the Ni–Ni pairs at 4.43 Å and in none at 4.98 Å. The real crystal's pattern can be another.", "The remaining notes are on the crystal's structure and ground state.", "In our tests on oxides of divalent Mn or Ni, the gap in r²SCAN with a U was mostly too narrow, by up to 1.8 eV.", "r²SCAN+U can choose the wrong magnetic order, or give one to a crystal that really has none."], "structure": {"cell": {"a": 4.982, "c": 8.853}, "sites": [["Ni", "2b", 0, 0, 0], ["Sb", "2c", "1/3", "2/3", 0.25], ["As", "2d", "2/3", "1/3", 0.25], ["O", "12i", 0.0215, 0.3665, 0.6335]], "relaxed_in": "r²SCAN+U (U = 2.4 eV on Ni)", "starting_structure": "a calculated one from the Alexandria database"}, "values": {"is_altermagnet": true, "largest_spin_moment_within_a_sphere_μB": 1.76, "wave_type": "g", "mean_splitting_in_the_top_1_eV_of_filled_states_eV": 0.013, "mean_splitting_in_the_bottom_1_eV_of_empty_states_eV": 0.011, "largest_splitting_in_those_filled_states_eV": 0.126, "is_clearly_below_other_sorts_of_order": true, "best_other_order_less_best_altermagnet_meV_per_magnetic_atom": 1.9}, "ground_state": {"method": "r²SCAN+U", "program": "dft", "energy_above_hull_meV_per_atom": 63, "magnetic_order": "antiferromagnetic"}, "notes_on_the_results": {"notes": ["It is an altermagnet, of g-wave type. No translation or inversion takes one spin's atoms to the other's, but a twofold rotation does. So the two spins' bands are split, with a sign that changes across four surfaces through Γ. Of the orders that were searched, the best that isn't an altermagnet lies 1.9 meV per Ni higher. That compares the best order of each sort on the structure and k-points of the search's rougher runs, and so leaves out what each gains by relaxing. An order that alternates from cell to cell is no altermagnet. For each of the 3 distinct ways to double the cell, the one that is most like this order was also run, with no atom moved from this order's own relaxed structure. The lowest of those, which alternates across the (001) planes, lies 2.8 meV per Ni higher. The energy that is given for the best other order counts the lowest of the doubled cells too.", "The splittings leave out spin–orbit coupling, and are between each band and the same band of the other spin at its k-point. A mean splitting is over a mesh of 1,009 k-points that is skewed to keep off the planes where symmetry allows no splitting. The largest splitting found in the top 1 eV of the filled states is 0.13 eV, between −0.87 and −0.74 eV from the valence top, at a point near k = (0.27, −0.01, 0.17). Bands are paired in order of energy, which understates a splitting where they cross. Here k is in the reciprocal axes of the conventional cell."]}, "run_times": {"this_property": ["r²SCAN+U single point with band energies, 2 runs (18 atoms, 320 k-points, bands at 252 k-points, spin-polarised): 31 to 39 s each on 16 vCPUs (AMD EPYC).", "r²SCAN+U single point, 4 runs (spin-polarised): from 10 s (18 atoms, 144 k-points) to 27 s (36 atoms, 72 k-points) on 16 vCPUs (AMD EPYC), summing to 75 s.", "Together these used 39 vCPU-minutes."]}}